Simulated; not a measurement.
{"material": "amorphous B₇₂N₁₆C₁₂ at 2.865 g/cm³", "family": "covalent amorphous films", "design": {"base": "B", "second": "C", "second_percent": 12, "third": "N", "third_percent": 16, "fourth": null, "fourth_percent": 0, "packing": 99}, "nominal_atomic_percent": {"B": 72.0, "C": 12.0, "N": 16.0}, "method": "One cell of this glass, which learned potentials quenched from the melt and DFT then relaxed. One cell's values scatter about the glass's. Springs hindered gas molecules from forming while it was hot, and where there is Si they also hinder any O from bonding to C or H. The density is an input. So fast a quench leaves far more dangling bonds than a real film has, and the composition may really crystallise or unmix. VASP then calculated the cells in r²SCAN+rVV10 at one k-point, without spin. A cell counts as relaxed if no force is over 0.15 eV/Å. A learned potential proposes how the ions follow a strain or a field, and directions in which it slides are pinned. That can leave one cell's modulus a fifth too high. The moduli are Voigt's averages, an upper bound. Neighbours are counted within 0.4 Å of the sum of their covalent radii but not across four-membered rings, and their means are over the atoms other than hydrogen. The mean bond length averages each kind of bond's median, and leaves out bonds to hydrogen. The formation energy is from the elements' crystals and molecules, whose runs had their own cutoff and k-meshes, with no correction. The electrons' responses are plain r²SCAN's. The spectrum is of independent electrons on a finer mesh, with the empty bands raised by HSE06's shift. The index is at 633 nm, from ε∞ in a finite field, with that spectrum's dispersion. A defect's absorption can pull a cell's index below √ε∞.", "check_against_measurements": {"summary": "Against measurements on deposited films, at their measured densities, this method's mean error, and its root-mean-square error in a change, were: Young's modulus 15% high and 31% (9 cases, and 4 with no value); index 31% high and 76% (10 cases, and 7 with no value); dielectric constant κ 4% low and 23% (13 cases, and 1 with no value). Over amorphous materials of all sorts, they were 1% high and 2% for 50 bond lengths, and 1% high and 13% for 53 coordination numbers. The index did no better than predicting no change. No formation energy or thermal conductivity was compared.", "properties": {"Young's modulus": {"bar": "missed, with an error in a change of 31%, against a bar of 22% and 143% for predicting no change", "least_change_taken_as_resolved": "37%"}, "dielectric constant κ": {"bar": "missed, with an error in a change of 23%, against a bar of 15% and 40% for predicting no change", "least_change_taken_as_resolved": "27%"}, "mean bond length": {"bar": "missed, with an error in a change of 2.7% among films, against a bar of 2% and 22% for predicting no change", "least_change_taken_as_resolved": "4%"}, "mean coordination number": {"bar": "missed, with an error in a change of 13% (15% among films), against a bar of 10% and 69% for predicting no change", "least_change_taken_as_resolved": "17%"}}, "failed": {"refractive index": "an error in a change of 76%, against a bar of 3.5% and 18% for predicting no change"}}, "atoms_in_the_cell": {"B": 72, "C": 12, "N": 16}, "density_g_per_cm3": 2.865, "youngs_modulus_gpa": 488.936, "mean_coordination": 4.76, "mean_bond_length_angstrom": 1.668, "formation_energy_ev_per_atom": -0.059, "pressure_gpa": 13.14, "bulk_modulus_gpa": 279.72, "shear_modulus_gpa": 202.261, "failures": [], "structure_from_the_learned_potential": {"cubic_cell_side_angstrom": 8.727, "positions_angstrom": {"B": [[2.356, 5.501, 8.445], [5.059, 6.847, 5.862], [2.314, 7.507, 0.962], [0.084, 7.92, 2.635], [3.776, 7.986, 0.005], [5.425, 5.346, 2.546], [3.181, 1.393, 4.492], [4.919, 7.832, 1.933], [6.303, 0.483, 2.892], [1.262, 0.057, 3.624], [0.257, 2.15, 1.923], [8.547, 0.902, 4.506], [3.245, 0.458, 7.39], [2.64, 5.223, 2.162], [1.562, 7.886, 5.173], [8.364, 0.777, 7.72], [2.823, 0.122, 5.74], [4.446, 4.257, 0.403], [1.331, 6.759, 3.84], [5.193, 3.685, 5.007], [5.68, 4.122, 6.697], [0.34, 6.082, 0.957], [6.538, 6.073, 5.56], [6.583, 1.459, 6.132], [1.034, 0.656, 5.705], [6.007, 3.97, 8.603], [8.481, 8.18, 5.47], [0.374, 5.922, 7.081], [3.776, 3.538, 2.738], [4.601, 2.007, 1.05], [2.923, 1.035, 2.04], [6.364, 7.086, 7.093], [8.083, 0.797, 2.907], [3.485, 5.419, 4.456], [0.191, 0.535, 1.49], [6.805, 3.677, 4.248], [7.579, 2.263, 4.922], [2.355, 3.066, 0.745], [4.018, 8.697, 4.364], [1.612, 1.414, 0.941], [2.523, 6.876, 6.107], [6.958, 3.829, 1.353], [1.408, 2.734, 3.052], [1.601, 3.673, 7.034], [5.261, 2.44, 6.426], [4.936, 1.341, 3.583], [3.782, 2.347, 7.397], [7.89, 5.567, 2.841], [7.365, 8.584, 6.708], [6.664, 2.372, 0.274], [4.894, 0.523, 7.907], [5.884, 2.185, 4.715], [2.191, 7.908, 8.031], [0.682, 4.56, 4.927], [1.047, 8.626, 0.239], [0.193, 3.985, 8.713], [1.784, 1.069, 7.963], [4.027, 4.757, 6.814], [6.969, 5.316, 8.62], [3.726, 7.398, 3.202], [7.145, 7.675, 0.867], [8.122, 2.529, 8.004], [0.717, 1.934, 6.999], [4.718, 6.602, 8.458], [0.477, 2.267, 5.337], [6.611, 2.837, 7.369], [2.862, 3.036, 5.05], [7.921, 6.864, 6.371], [6.077, 7.311, 4.231], [5.688, 8.654, 6.569], [7.559, 8.279, 3.889], [7.808, 6.726, 4.648]], "C": [[3.431, 8.304, 1.665], [1.874, 6.049, 1.069], [8.135, 2.945, 0.901], [8.053, 6.775, 1.846], [5.108, 8.188, 5.223], [5.664, 1.093, 0.487], [5.229, 6.754, 3.041], [8.223, 8.617, 0.207], [6.744, 4.458, 2.774], [6.061, 8.709, 1.429], [0.135, 5.707, 4.011], [2.706, 6.177, 3.422]], "N": [[8.429, 5.368, 8.464], [3.864, 5.344, 8.22], [3.899, 3.997, 4.261], [2.335, 3.645, 2.226], [1.657, 4.01, 8.495], [4.267, 2.119, 2.431], [2.187, 1.209, 3.321], [3.755, 5.965, 5.82], [3.001, 3.411, 6.542], [1.343, 3.233, 4.509], [1.813, 6.574, 7.368], [3.771, 2.855, 0.16], [6.366, 4.624, 5.411], [4.269, 4.714, 1.855], [0.797, 4.694, 6.307], [6.218, 6.571, 8.528]]}}, "structure_relaxed_by_dft": {"cubic_cell_side_angstrom": 8.727, "positions_angstrom": {"B": [[2.326, 5.464, 8.454], [5.119, 6.909, 5.879], [2.24, 7.484, 1.087], [0.421, 7.892, 2.214], [3.731, 7.957, 0.066], [5.403, 5.343, 2.542], [3.185, 1.389, 4.467], [4.937, 7.865, 2.006], [6.325, 0.407, 2.79], [1.214, 0.02, 3.552], [0.194, 2.131, 1.947], [8.564, 0.867, 4.503], [3.196, 0.405, 7.413], [2.636, 5.21, 2.174], [1.514, 7.904, 5.135], [8.452, 0.919, 7.598], [2.829, 0.084, 5.743], [4.439, 4.247, 0.414], [1.332, 6.799, 3.788], [5.192, 3.696, 4.979], [5.609, 4.149, 6.688], [0.331, 6.032, 0.936], [6.58, 6.05, 5.583], [6.629, 1.511, 6.19], [1.033, 0.669, 5.702], [5.991, 3.95, 8.651], [8.48, 8.185, 5.571], [0.407, 5.907, 7.056], [3.777, 3.554, 2.751], [4.542, 1.995, 1.093], [2.813, 0.939, 1.995], [6.366, 7.002, 7.116], [8.258, 0.58, 2.894], [3.482, 5.443, 4.497], [8.7, 0.626, 1.293], [6.797, 3.676, 4.216], [7.575, 2.285, 4.964], [2.322, 3.054, 0.732], [4.09, 8.712, 4.389], [1.568, 1.42, 0.946], [2.558, 6.93, 6.14], [6.972, 3.867, 1.36], [1.406, 2.704, 3.034], [1.581, 3.618, 7.016], [5.283, 2.43, 6.458], [5.044, 1.347, 3.546], [3.744, 2.339, 7.441], [7.882, 5.642, 2.81], [7.433, 8.411, 6.998], [6.644, 2.364, 0.282], [4.869, 0.664, 7.829], [5.889, 2.215, 4.729], [2.167, 7.882, 8.117], [0.701, 4.583, 4.885], [1.026, 8.552, 0.367], [0.181, 3.996, 8.665], [1.777, 1.112, 8.03], [4.018, 4.788, 6.824], [6.949, 5.311, 8.606], [3.739, 7.376, 3.258], [7.08, 7.63, 0.78], [8.088, 2.575, 7.973], [0.762, 1.99, 6.979], [4.647, 6.571, 8.506], [0.48, 2.286, 5.286], [6.628, 2.934, 7.375], [2.883, 3.025, 5.044], [7.93, 6.81, 6.382], [6.115, 7.18, 4.282], [5.715, 8.586, 6.663], [7.321, 8.428, 4.134], [7.809, 6.782, 4.65]], "C": [[3.452, 8.26, 1.708], [1.854, 5.991, 1.083], [8.089, 2.922, 0.905], [8.059, 6.822, 1.783], [5.32, 8.29, 5.202], [5.626, 1.129, 0.46], [5.264, 6.745, 3.058], [8.171, 8.581, 8.658], [6.74, 4.495, 2.763], [6.073, 8.696, 1.36], [0.14, 5.749, 3.967], [2.706, 6.161, 3.449]], "N": [[8.411, 5.368, 8.45], [3.83, 5.324, 8.229], [3.901, 4.026, 4.285], [2.335, 3.614, 2.229], [1.641, 4.01, 8.48], [4.376, 2.2, 2.472], [2.185, 1.193, 3.314], [3.79, 6.046, 5.841], [3.017, 3.42, 6.549], [1.36, 3.239, 4.483], [1.803, 6.578, 7.377], [3.737, 2.858, 0.185], [6.382, 4.611, 5.428], [4.245, 4.739, 1.857], [0.825, 4.699, 6.27], [6.174, 6.536, 8.557]]}}, "run_times": ["melt and quenches on learned NEPs in LAMMPS, and an anneal on PET-MAD-S 1.6, 6 runs (100 atoms): 4,735 to 6,529 s each on 4 vCPUs (AMD EPYC).", "r²SCAN+rVV10 relaxation in VASP, 6 runs (100 atoms): 410 to 788 s each on 16 vCPUs (AMD EPYC, Intel Xeon).", "r²SCAN response to a field in VASP, 3 runs (100 atoms): 502 to 884 s each on 16 vCPUs (AMD EPYC, Intel Xeon).", "r²SCAN+rVV10 force constants in VASP, 3 runs (100 atoms): 378 to 460 s each on 16 vCPUs (AMD EPYC, Intel Xeon).", "r²SCAN+rVV10 elastic constants in VASP, 6 runs (100 atoms): 455 to 1,222 s each on 16 vCPUs (AMD EPYC, Intel Xeon).", "HSE06 levels in VASP, 4 runs (100 atoms): 39 to 64 s each on 16 vCPUs (AMD EPYC, Intel Xeon).", "r²SCAN optical spectrum in VASP, 4 runs (100 atoms): 203 to 248 s each on 16 vCPUs (AMD EPYC, Intel Xeon).", "r²SCAN response to a field in VASP, with no result: 2,645 s on 16 vCPUs (AMD EPYC)."]}